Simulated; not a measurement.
{"formula": "GaS", "space_group": "P6_3/mmc", "property": "the electronic and static permittivities, Born charges and optical vibrations at Γ", "method": {"name": "the dielectric response, starting from the crystal as relaxed in PBE", "program": "our DFT code", "run_in": "PBE", "as_run": ["Our DFT code calculated the response to a field and the vibrations at Γ by perturbation theory in PBE, for the relaxed crystal. The k-mesh may be coarse for the vibrations. It wasn't refined further, since a small error in their forces would change the static permittivity by under 4%."], "by_quantity": ["birefringence: PBE, of the electrons alone, at long wavelengths; in size", "refractive index: PBE, of the electrons alone, at long wavelengths"], "in_general": "Perturbation theory gives the electronic permittivity and, except in most magnets, the Born charges. Where it can't take the ground state's functional, another stands in. Harmonic vibrations give the ions' part. Against measurements, r²SCAN's electronic permittivity was typically 5% off (HSE06's 2%), at worst 31% high or 66% low, and the top frequency 3%. Across 120 crystals, r²SCAN's static permittivity was typically 4% off below 20, and 21% above. Our DFT code gives the electrons' response and force constants. A repeat uses VASP. Our own scripts take slopes where runs give only forces or Berry phases, impose symmetry and sum rules, find the modes, and apply Gonze and Lee's formulas."}, "notes": ["Our DFT code calculated the response to a field and the vibrations at Γ by perturbation theory in PBE, for the relaxed crystal. The k-mesh may be coarse for the vibrations. It wasn't refined further, since a small error in their forces would change the static permittivity by under 4%."], "caution": "Some of these results are doubtful; see the notes after them.", "values": {"electronic_permittivity": 5.29, "static_permittivity": 7.4, "refractive_index": 2.3, "birefringence": 0.614, "lowest_optical_vibration_at_Γ_in_cm⁻¹": 4, "highest_vibration_at_Γ_without_the_longitudinal_shift_in_cm⁻¹": 347, "highest_vibration_at_Γ_with_the_longitudinal_shift_in_cm⁻¹": 347}, "structure": {"cell": {"a": 3.63, "c": 17.78}, "sites": [["Ga", "4f", "1/3", "2/3", 0.1805], ["S", "4f", "1/3", "2/3", 0.6196]], "relaxed_in": "PBE", "starting_structure": "a measured one from the Crystallography Open Database"}, "notes_on_the_results": {"notes": ["Electronic permittivity ε∞, with the ions held: 6.18 in the plane of a and b and 3.51 along c, with a mean of 5.29. Well below the gap and above the vibrations, the mean gives a refractive index of 2.300, and the birefringence is 0.614, with the lower index for a field along c.", "Born charges in e, as means over directions: Ga +1.76 (principal values +0.67, +2.30 and +2.30), S −1.76 (principal values −2.30, −2.30 and −0.67).", "Static permittivity, with the ions free and the cell held: 9.25 in the plane of a and b and 3.71 along c, with a mean of 7.40. Of the 2.11 that the ions add to the mean, 2.04 comes from the vibration at 276 cm⁻¹ (kinetic energy 69% S and 31% Ga). The polar vibrations' mean frequency, weighted by what each adds and taken over inverse squares, is 277 cm⁻¹.", "Optical vibrations at Γ, without the longitudinal shift, in cm⁻¹: 4 (×2), 9, 69 (×2), 69 (×2), 170, 171, 272 (×2), 272 (×2), 276 (×2), 276* (×2), 313*, 322, 347, 347. Those marked * are infrared-active. The lowest one's kinetic energy is 69% Ga and 31% S, and the highest one's 54% Ga and 46% S. With the field that a long polar wave brings, the polar vibrations reach 338 cm⁻¹ at most, so the highest frequency is still the 347 of one that isn't polar.", "The lowest frequency is too near zero to tell whether the crystal would distort, since for such a vibration a real one under 20 cm⁻¹ can't be told from an imaginary one."], "on_the_method": {"caveats": ["The lowest frequency is too near zero to tell whether the crystal would distort, since for such a vibration a real one under 20 cm⁻¹ can't be told from an imaginary one."]}}, "run_times": {"this_calculation": ["Our DFT code, PBE DFPT Γ-point phonons, permittivity and Born charges with their ground state (8 atoms, 128 k-points, 128-point k-mesh for the field's response in a reduced basis): 41 s on 16 vCPUs (Intel Xeon)."]}}